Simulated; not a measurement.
{"series": "Ions by the loss of O from BOFₙ, in the gas", "what_changes": "the number of F ligands, n", "about": "These values are gathered from the members' own records, and the series may have further members that aren't given here. A pair of members is compared in the methods that have both. The methods disagree on it if two put it in opposite orders, each by more than any stated margin, and it's otherwise too close to tell if one is within that margin. Signs are counted likewise. A percentage is null where the mean size is within the margin. Agreement between methods doesn't show that they're right.", "quantities": [{"quantity": "the threshold at 0 K of dissociative attachment, with the electron on what is lost, in eV", "methods_and_checks": ["A threshold is the least energy that an electron has to bring for the parts at rest, with no barrier or resonance calculated, and a negative one means that the step gives out energy. Single points in PySCF, in a triple-zeta basis with diffuse functions (quadruple zeta for CCSD(T)), on ωB97X-D3(BJ) structures, with a shared spin–orbit shift and, unless the value is vertical, zero-point energy. A member may never have been made. Each ion has the lowest form that any start reached. Other isomers weren't searched for, and may lie lower. Thresholds of attachment aren't checked against measurements."], "members": [{"member": "e⁻ + BO → B + O⁻", "ωB97M-V": 6.79, "PBE0-D3(BJ)": 6.96, "r²SCAN-D4": 7.09, "B2GP-PLYP-D3(BJ)": 6.94, "CCSD(T)": 6.8}, {"member": "e⁻ + BOF → BF + O⁻", "ωB97M-V": 5.89, "PBE0-D3(BJ)": 6.09, "r²SCAN-D4": 6.12, "B2GP-PLYP-D3(BJ)": 6.08, "CCSD(T)": 5.89}, {"member": "e⁻ + BOF2 → BF2 + O⁻", "ωB97M-V": 4.32, "PBE0-D3(BJ)": 4.27, "r²SCAN-D4": 4.22, "B2GP-PLYP-D3(BJ)": 4.23, "CCSD(T)": 4.26}], "agreement": {"margin": 0.05, "all methods": {"on_each_member's_sign": {"agree": 3, "disagree": 0}, "on_each_pair's_order": {"agree": 3, "disagree": 0}}, "PBE0-D3(BJ) against ωB97M-V": {"on_each_member's_sign": {"agree": 3, "disagree": 0}, "on_each_pair's_order": {"agree": 3, "disagree": 0}, "mean_difference": 0.107, "mean_absolute_difference_as_percent_of_the_mean_size": 2.5, "mean_absolute_difference_in_changes_between_members_as_percent_of_their_mean_size": 10.1}, "r²SCAN-D4 against ωB97M-V": {"on_each_member's_sign": {"agree": 3, "disagree": 0}, "on_each_pair's_order": {"agree": 3, "disagree": 0}, "mean_difference": 0.143, "mean_absolute_difference_as_percent_of_the_mean_size": 3.7, "mean_absolute_difference_in_changes_between_members_as_percent_of_their_mean_size": 16.2}, "B2GP-PLYP-D3(BJ) against ωB97M-V": {"on_each_member's_sign": {"agree": 3, "disagree": 0}, "on_each_pair's_order": {"agree": 3, "disagree": 0}, "mean_difference": 0.0833, "mean_absolute_difference_as_percent_of_the_mean_size": 2.5, "mean_absolute_difference_in_changes_between_members_as_percent_of_their_mean_size": 11.3}, "CCSD(T) against ωB97M-V": {"on_each_member's_sign": {"agree": 3, "disagree": 0}, "on_each_pair's_order": {"agree": 3, "disagree": 0}, "mean_difference": -0.0167, "mean_absolute_difference_as_percent_of_the_mean_size": 0.4, "mean_absolute_difference_in_changes_between_members_as_percent_of_their_mean_size": 2.8}}}, {"quantity": "the threshold at 0 K of dissociative ionisation, in eV", "methods_and_checks": ["A threshold is the least energy that an electron has to bring for the parts at rest, with no barrier or resonance calculated, and a negative one means that the step gives out energy. Single points in PySCF, in a triple-zeta basis with diffuse functions (quadruple zeta for CCSD(T)), on ωB97X-D3(BJ) structures, with a shared spin–orbit shift and, unless the value is vertical, zero-point energy. A member may never have been made. Each ion has the lowest form that any start reached. Other isomers weren't searched for, and may lie lower. The check that follows covers only the members that are marked as within it. On 16 measured thresholds of dissociative ionisation (of halomethanes, three hydrides and three carbonyls), ωB97M-V is off by a mean of 0.25 eV (2.1%), which passes the limit of 3% that was set beforehand, as do its trends."], "members": [{"member": "e⁻ + BO → B⁺ + O + 2 e⁻", "ωB97M-V": 16.51, "PBE0-D3(BJ)": 16.97, "r²SCAN-D4": 17.34, "B2GP-PLYP-D3(BJ)": 16.77, "CCSD(T)": 16.43}, {"member": "e⁻ + BOF → BF⁺ + O + 2 e⁻", "ωB97M-V": 18.44, "PBE0-D3(BJ)": 18.3, "r²SCAN-D4": 18.3, "B2GP-PLYP-D3(BJ)": 18.34, "CCSD(T)": 18.4}], "agreement": {"margin": 0.05, "all methods": {"on_each_member's_sign": {"agree": 2, "disagree": 0}, "on_each_pair's_order": {"agree": 1, "disagree": 0}}, "PBE0-D3(BJ) against ωB97M-V": {"on_each_member's_sign": {"agree": 2, "disagree": 0}, "on_each_pair's_order": {"agree": 1, "disagree": 0}, "mean_difference": 0.16, "mean_absolute_difference_as_percent_of_the_mean_size": 1.7, "mean_absolute_difference_in_changes_between_members_as_percent_of_their_mean_size": 31.1}, "r²SCAN-D4 against ωB97M-V": {"on_each_member's_sign": {"agree": 2, "disagree": 0}, "on_each_pair's_order": {"agree": 1, "disagree": 0}, "mean_difference": 0.345, "mean_absolute_difference_as_percent_of_the_mean_size": 2.8, "mean_absolute_difference_in_changes_between_members_as_percent_of_their_mean_size": 50.3}, "B2GP-PLYP-D3(BJ) against ωB97M-V": {"on_each_member's_sign": {"agree": 2, "disagree": 0}, "on_each_pair's_order": {"agree": 1, "disagree": 0}, "mean_difference": 0.08, "mean_absolute_difference_as_percent_of_the_mean_size": 1.0, "mean_absolute_difference_in_changes_between_members_as_percent_of_their_mean_size": 18.7}, "CCSD(T) against ωB97M-V": {"on_each_member's_sign": {"agree": 2, "disagree": 0}, "on_each_pair's_order": {"agree": 1, "disagree": 0}, "mean_difference": -0.06, "mean_absolute_difference_as_percent_of_the_mean_size": 0.3, "mean_absolute_difference_in_changes_between_members_as_percent_of_their_mean_size": 2.1}}}]}